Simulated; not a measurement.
{"step": "CNH* → CN* + H*", "face": "γ-TiAl(110)", "about": "Part of a network of reactions for the thermal atomic layer deposition of TiAl on itself. The slab was cut from the crystal at rev-vdW-DF2's lattice (a = 2.808, c = 4.064 Å), and is 8.4 Å thick, with its lowest 57% of atoms held and Al outermost. Its indices are those of the usual four-atom cell, whose a is √2 times that one. In rev-vdW-DF2 it had the lowest surface energy, by only 1 to 3%, of 8 endings of 5 low-index faces that aren't polar, each in its smallest cell, at chemical potentials midway between those of the film's equilibria with its two neighbouring solids. In rev-vdW-DF2's tests of this slab with Cl, CO and an adatom, a finer k-mesh than the energies' moved an energy of adsorption by up to 0.02 eV (1.3%), a wider cell (where the site was the same) by 0.02 eV (1.4%), and more held layers by 0.09 eV (6.0%), where the percentages are of those energies' mean size. The film is taken to be this form of the crystal, though it may grow in another, or be amorphous. The clean slab has no moment in rev-vdW-DF2, but r²SCAN+rVV10 has a magnetic state that is 5 meV an atom lower, which isn't used.", "method": "Plane-wave PAW DFT in our DFT code. rev-vdW-DF2 made the structures and vibrations, from starts that learned potentials proposed, and r²SCAN+rVV10, optB88-vdW and RPBE are single points on those structures. optB88-vdW is close kin to rev-vdW-DF2, so their agreement shows little, and RPBE has no dispersion, so it binds large fragments too weakly. A star marks what is adsorbed. Each fragment is alone in its cell on a clean face, where a film that grows is crowded and rough. Energies are electronic, with no zero-point energy unless they say so. The slab is Al48Ti36, with its lowest 48 atoms held, in a cell of 1.37 nm² by 22.5 Å, with a dipole correction. Its k-mesh is 2×2 shifted for structures and 3×3 for energies, which are extrapolated from a Gaussian smearing of 0.2 eV. Each energy had a search for lower electronic states. rev-vdW-DF2's also tested for a magnet, and the other methods have spin only where it found one. Wavenumbers are with the slab held still, so by the reduced mass the stretch of a bond to one of its atoms is too low, by up to about half where that atom is much the lighter. Reactants and products are each at their lowest found, and apart, from runs that aren't among those timed here. Atoms count as bonded within 1.22 times the sum of their covalent radii plus 0.1 Å, and hollows of different stacking aren't told apart.", "search": "The learned potential PET-MAD began 18 scans and 40 guesses with the bonds half made, and refined the lowest, which it also tried at 24 other places. Another learned potential climbed from 32 copies of the lowest tops. DFT tried 3 of the lowest paths, and a lower one may exist. Moves between sites and conformers are taken to be faster than the step. One calculator jumped between all these structures, which is the likely cause of any warning on its trajectory's energy.", "known_errors": ["Against 15 barriers of small molecules on Ru, Rh, Ir and NiAl, derived from measurements (three are those of functionals that match molecular beams, one of them RPBE), the mean absolute error was 0.41 eV (46% of the mean size) in rev-vdW-DF2, 0.50 (55%) in r²SCAN+rVV10, 0.35 (39%) in optB88-vdW and 0.16 (18%) in RPBE. On average rev-vdW-DF2 put the 7 from the gas 0.56 eV (77%) too low, the 5 splittings on the surface 0.29 eV (31%) too low and the 3 recombinations 0.28 eV (22%) too high. In rev-vdW-DF2, 29 differences between them of over 0.2 eV (0.87 on average) were 58% off, and 86% had the right sign. So rev-vdW-DF2 missed our pass mark (0.2 eV and 25%, with differences under 50% off and 85% right in sign). RPBE met it. Trends between faces are barely tested. No measured case had a halogen, a precursor or a large ligand, or was on Mo or a silicide.", "A random 162 steps were searched again on PET-MAD alone, about three times as hard and from another seed. In rev-vdW-DF2 its top was over 0.1 eV lower (about 14% of a typical barrier) in 24, and that much higher in 11. Only 10 of the lower ones were converged saddles that lead to the products, and those were at most 0.5 eV lower.", "As a test of the program alone, VASP made r²SCAN+rVV10 single points on the same structures for 1099 steps of smaller fragments without spin. Its barriers differed from our DFT code's by a mean 0.004 eV (0.6% of their mean size), and by at most 0.03."], "outcome": "The top is a saddle that was converged on DFT's forces, with a negative curvature along its mode. DFT relaxations from its two sides gave the structures before and after it. Those could stop at 0.05 eV/Å, so either may be a shelf and no true minimum.", "top_above_the_reactants_eV": {"rev-vdW-DF2": 0.96, "r²SCAN+rVV10": 1.0, "optB88-vdW": 1.0, "RPBE": 0.96, "range": "0.04 eV, 4% of their mean size (0.04 eV without RPBE)"}, "reaction_energy_eV": {"rev-vdW-DF2": -0.38, "r²SCAN+rVV10": -0.33, "optB88-vdW": -0.44, "RPBE": -0.19, "range": "0.25 eV, 75% of their mean size (0.11 eV without RPBE)", "signs": "agree"}, "rates": {"about": "By transition-state theory, at kT/h over the highest in free energy of the top and the two sides, with no tunnelling, diffusion or count of equivalent paths. Where two fragments meet, a constant is per site, and is to be multiplied by both coverages. The adsorbate's atoms vibrate harmonically on a rigid slab, with imaginary modes and those under 50 cm⁻¹ raised to that, which understates the entropy of what is loosely bound.", "°C": [200, 300, 400], "forward": {"rev-vdW-DF2_zero_point_change_to_the_top_eV": -0.18, "rev-vdW-DF2_prefactor_over_the_top_at_300_°C_per_s": "9.4e+12", "log10_rate_constant_per_s": {"rev-vdW-DF2": [4.6, 6.1, 7.2], "r²SCAN+rVV10": [4.2, 5.7, 6.9], "optB88-vdW": [4.2, 5.8, 6.9], "RPBE": [4.6, 6.1, 7.2], "range": [0.4, 0.4, 0.3], "range_without_RPBE": [0.4, 0.4, 0.3]}}, "backward": {"rev-vdW-DF2_zero_point_change_to_the_top_eV": -0.05, "rev-vdW-DF2_prefactor_over_the_top_at_300_°C_per_s": "5.2e+12", "log10_rate_constant_per_s": {"rev-vdW-DF2": [-1.1, 1.4, 3.1], "r²SCAN+rVV10": [-1.0, 1.4, 3.1], "optB88-vdW": [-2.1, 0.6, 2.4], "RPBE": [1.0, 3.1, 4.5], "range": [3.1, 2.5, 2.1], "range_without_RPBE": [1.1, 0.8, 0.7]}}}, "in_rev-vdW-DF2": {"apart": {"CNH*": "C to 2 Al and 2 Ti; N to 1 Al and 1 Ti", "CN*": "C to 1 Al and 2 Ti; N to 1 Al and 2 Ti", "H*": "H to 1 Al and 2 Ti"}, "along_the_path": {"before": {"eV_against_the_top_on_the_structures_mesh": -0.96, "parting_N2–H3_Å": 1.02, "bonded": "C to 2 Al and 2 Ti; N to 1 Al and 1 Ti"}, "top": {"eV_against_the_top_on_the_structures_mesh": 0.0, "parting_N2–H3_Å": 1.43, "bonded": "C to 2 Al and 2 Ti; N to 1 Al and 1 Ti; H to 1 Al and 1 Ti"}, "after": {"eV_against_the_top_on_the_structures_mesh": -0.96, "parting_N2–H3_Å": 2.48, "bonded": "C to 2 Al and 2 Ti; N to 1 Al and 1 Ti; H to 1 Al and 2 Ti"}}, "at_the_top": {"bonds_to_the_slab_Å": {"C1–Ti(s)": [2.0, 2.18], "C1–Al(s)": [2.22, 2.24], "N2–Al(s)": [1.97], "N2–Ti(s)": [2.45], "H3–Ti(s)": [1.97], "H3–Al(s)": [1.99]}, "own_bonds_Å": {"C1–N2": 1.31}, "bader_charge_e": -2.33, "bader_charges_e": {"C1": -0.72, "N2": -1.35, "H3": -0.25}, "work_function_eV": {"clean": 4.29, "with_it": 4.32}, "d_band_centre_of_the_bonded_atoms_when_clean_eV": 1.13, "largest_move_of_a_slab_atom_Å": 0.33, "wavenumbers_cm-1": "1244i 228 351 405 421 509 807 1239 1296", "structure_Å": "C1 0.00 0.00 0.28; N2 -0.62 -0.87 1.05; H3 -0.43 -2.22 0.61; Ti(s) 0.00 -1.59 -1.21; Ti(s) 0.12 1.26 -1.27; Al(s) 2.22 -0.14 0.03; Al(s) -2.21 -0.08 0.20; Al(s) -2.13 -3.03 -0.04"}}, "run_times": ["a search for a fragment's poses with the learned potential PET-MAD (87 atoms): 177 s on 16 vCPUs (AMD EPYC).", "a search for a step's saddles with the learned potential PET-MAD (87 atoms): 477 s on 16 vCPUs (AMD EPYC).", "rev-vdW-DF2 search for a saddle and its ends in our DFT code, with the learned potential PET-MAD choosing the steps, 2 runs (87 atoms): 438 to 1,459 s each on 16 vCPUs (AMD EPYC, Intel Xeon).", "rev-vdW-DF2 relaxation of a slab in our DFT code (84 atoms): 24 s on 16 vCPUs (AMD EPYC).", "rev-vdW-DF2 single point on a slab in our DFT code, with a search for lower electronic states, 3 runs (84 to 87 atoms): 16 to 1,113 s each on 16 vCPUs (AMD EPYC, Intel Xeon).", "r²SCAN+rVV10 single point on a slab in our DFT code, with a search for lower electronic states, 2 runs (84 to 87 atoms): 80 to 354 s each on 16 vCPUs (AMD EPYC, Intel Xeon).", "optB88-vdW single point on a slab in our DFT code, with a search for lower electronic states, 2 runs (84 to 87 atoms): 35 to 42 s each on 16 vCPUs (AMD EPYC).", "RPBE single point on a slab in our DFT code, with a search for lower electronic states, 2 runs (84 to 87 atoms): 23 to 33 s each on 16 vCPUs (AMD EPYC).", "searches for saddles and their ends with a learned potential, and not DFT (87 atoms): 22 s on one shared H100.", "rev-vdW-DF2 force constants of an adsorbate by finite differences in our DFT code (87 atoms): 206 s on 16 vCPUs (AMD EPYC)."]}